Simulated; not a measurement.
{"capacitor": "A film of wurtzite Al₀.₈₆B₀.₁₄N (0001), 8 cation planes thick, at the polar bulk's lattice, between WSi₂(110) electrodes", "model": "It's a periodic stack at 0 K, which starts as one domain with abrupt, coherent interfaces, though the search may move their outermost anions. One slab of the electrode joins the film's top to the next image's bottom, which shorts the capacitor. The cell's area is 55.8 Å², each plane has 7 of the film's cations, and the electrodes are strained onto it. The alloy is one ordered arrangement, with the same composition in every layer, and its rarer cations in zigzag chains of neighbours across the film, so its gap can differ from a random alloy's. Unless a change is named, the film starts stoichiometric, in whole bilayers. Polarisation is counted from the flat, layered form's, so it points to the metal-polar face.", "method": "Plane-wave PAW DFT in VASP 6.6.1 at 520 eV, with 4 irreducible k-points, Gaussian smearing of 0.15 eV and no spin. For each face the learned potential PET-MAD proposed structures, from a basin-hopping search of the registry and the outermost atoms' places, at one orientation of the electrode. Where it found several low ones, they were ranked by three DFT steps each, in a film of 6 cation planes whose middle was held as in the bulk. The whole stack's atoms and its third cell vector were then relaxed in r²SCAN+rVV10, with PET-MAD proposing the steps. Every other method is a single point on that structure. A barrier is the distance from the Fermi level to the film's band edge, extrapolated to its outermost cations along the straight line of the electrostatic potential at its middle's atoms, whose slope is the field. In a polar (001) fluorite that line is fitted with a tail from each face, which falls to 31% a plane, so its field is the one that the middle would have without the faces' distortions. r²SCAN+rVV10's edges are those of a crystal that repeats the film's middle, on a Γ-centred mesh and without spin–orbit coupling. Each other method's edges are those, moved by its difference from r²SCAN+rVV10 in the bulk. r²SCAN+rVV10, PBEsol, LDA and RPBE, whose gaps are too small, are each self-consistent in the whole stack, as is TASK, whose gap is wider. The values with HSE06's edges keep r²SCAN+rVV10's potential and Fermi level in the stack. The polarisation is the Berry phase of the crystal that repeats the middle, and the displacement field adds the electrons' response to the film's field, by PBEsol's optical permittivity. A layer's offset is null where it lacks a fifth or more of the bulk's anions. A contact is a pair within 1.2 times the sum of its covalent radii, and isn't a bond where anions lie between two metals.", "known_errors": "These ideal interfaces miss our marks against measured ones, which are rough, oxidised and full of defects. Our 52 barriers with HSE06's edges are a mean of 0.6 eV (28%) off, counting three that we couldn't calculate as wholly wrong, and their changes between electrodes 0.47 eV (94%), with 71% of signs right. In GaN the Fermi level always came out too near the valence band, by up to 1.2 eV. In our own tests, HSE06 in the whole stack differed from its edges alone by a mean of 0.15 eV, and by up to 0.7 (25%). An electrode twice as thick moved two stacks' barriers by up to 0.07 eV (3%), and Quantum ESPRESSO matched VASP's PBEsol barriers to a mean of 0.01 eV (under 1%). The barriers' changes on switching also miss our mark. Eight are a mean of 0.7 eV (130%) from measured ones, which is worse than guessing no change. SrRuO₃'s screening length on BaTiO₃ is 2.1 and 3.4 times two measured ones. An electrode twice as thick moved two stacks' changes by 0.05 eV (14 and 10%). Faces of nearly the same energy can have very different barriers, and the search can miss a lower one. Between HfO₂, Hf₀.₅Zr₀.₅O₂ and ZrO₂ on one electrode, beyond the usual shift between those films, 30% of the barriers differed by over 0.25 eV (14% of their mean), and the worst by 2.5 eV, which can reverse the change on switching. So such a difference may come from the face that was found, and not from the film or electrode.", "numerical_checks": "The relaxation took 11 DFT points, and left a largest force of 0.027 eV/Å. A single point with spin ended with no moment over 0.05 µB. A finer k-mesh moves PBEsol's barriers by up to 0.021 eV (0.5% of its gap), and the voltage across the film from -0.455 to -0.476 V (by 5%).", "doubts": ["Some of these results are doubtful; see the notes after them."], "the_film's_bulk": {"lattice": "stress-free", "atoms_in_its_cell": 28, "that_cell's_r²SCAN+rVV10_edges_A": [8.015, 8.035, 4.827], "angles_deg": [90.0, 90.0, 120.0], "gaps_eV": {"r²SCAN+rVV10": 5.15, "PBEsol": 4.47, "LDA": 4.57, "RPBE": 4.58, "TASK": 6.17, "HSE06": 5.92}, "the_polar_phase's_r²SCAN+rVV10_polarisation_across_the_film_uC_per_cm2": 138.1, "its_PBEsol_optical_permittivity": 4.79}, "the_electrodes": {"crystal": "tetragonal WSi₂", "face": "WSi₂(110)", "r²SCAN+rVV10_bulk_a_b_c_A": [3.205, 3.205, 7.793], "principal_strains_to_fit_the_film_percent": [3.1, 2.1], "atomic_planes": 5, "atoms_in_its_first_plane": {"W": 3, "Si": 6}}, "on_switching": {"about": "The downward state is the upward one inverted. Each polarity has its own lowest interfaces, so these include any change in their bonding or registry, which a real electrode may not follow. The effective screening length is ε₀ times the barrier's change over the displacement field's, and is negative where that bonding outweighs the imperfect screening.", "either_electrode": {"electron_barrier_with_the_polarisation_pointing_away_less_towards_it_eV": {"r²SCAN+rVV10": 0.51, "PBEsol": 0.45, "LDA": 0.48, "RPBE": 0.45, "TASK": 0.57, "the_methods_agree_in_sign": "yes", "PBEsol_on_a_finer_k-mesh": 0.48}, "r²SCAN+rVV10_effective_screening_length_A": 0.017}}, "polarised_upwards": {"outcome": "It stays polar, with 99% of the bulk's polarisation across its middle.", "between_the_outermost_cation_planes_A": 17.08, "barriers_at_the_bottom_and_top_eV": {"HSE06's edges on r²SCAN+rVV10's line-up": {"for_electrons": [3.18, 2.67], "for_holes": [2.66, 3.16]}, "r²SCAN+rVV10": {"for_electrons": [3.06, 2.55], "for_holes": [2.01, 2.52]}, "PBEsol": {"for_electrons": [2.57, 2.12], "for_holes": [1.81, 2.27]}, "LDA": {"for_electrons": [2.67, 2.18], "for_holes": [1.82, 2.31]}, "RPBE": {"for_electrons": [2.66, 2.2], "for_holes": [1.84, 2.29]}, "TASK": {"for_electrons": [3.87, 3.3], "for_holes": [2.22, 2.79]}, "PBEsol_on_a_finer_k-mesh": {"for_electrons": [2.57, 2.1], "for_holes": [1.81, 2.29]}}, "upward_field_in_the_film_MV_per_cm": {"r²SCAN+rVV10": -3.0, "PBEsol": -2.7, "LDA": -2.8, "RPBE": -2.7, "TASK": -3.3}, "r²SCAN+rVV10_in_the_middle": {"upward_polarisation_of_its_structure_at_no_field_uC_per_cm2": 137.2, "upward_displacement_field_uC_per_cm2": 135.9, "strain_across_the_film_percent": 0.0}, "r²SCAN+rVV10_cation_planes_from_the_bottom": {"height_A": [0.0, 2.39, 4.8, 7.22, 9.63, 12.05, 14.47, 17.08], "cations'_offset_above_their_layer's_anions_A": [0.59, 0.54, 0.55, 0.55, 0.55, 0.55, 0.55, 0.57], "that_offset_in_the_bulk_A": [0.56, 0.56, 0.56, 0.56, 0.56, 0.56, 0.56, 0.56], "states_at_the_Fermi_level_per_eV_and_cation": [0.0088, 0.00098, 9.1e-05, 1.2e-05, 3.1e-05, 0.00038, 0.0028, 0.016], "cations'_mean_Bader_charge_e": [2.37, 2.37, 2.36, 2.36, 2.36, 2.36, 2.37, 2.24]}, "r²SCAN+rVV10_interfaces": {"bottom": {"outermost_cations_to_the_electrode's_first_plane_A": 2.73, "that_plane's_buckling_A": 0.67, "outermost_non-metals'_heights_beyond_those_cations_A": {"N": [0.13, 0.52, 0.54, 0.58, 0.61, 0.63, 1.1]}, "contacts_from_the_film_to_the_electrode": [{"pair": "N–Si", "per_nm2": 5.4, "shortest_and_mean_A": [1.8, 1.84]}, {"pair": "N–W", "per_nm2": 7.2, "shortest_and_mean_A": [2.29, 2.36]}, {"pair": "Al–W", "per_nm2": 7.2, "shortest_and_mean_A": [2.8, 3.13]}], "this_face_has_reacted": "The electrode took 1 of the film's N in each cell, against 7 of its cations in a plane.", "Bader_charge_of_the_electrode's_nearer_half_e_per_nm2": 5.1, "outermost_non-metals'_mean_Bader_charges_e": {"N": -2.24}, "search": "PET-MAD relaxed 192 structures, and DFT tried 4. In J/m² over the chosen one they had 0.09, 0.00, 0.00, 0.16 in r²SCAN+rVV10, roughly, and -0.00, 0.00, 0.00, 0.05 on PET-MAD."}, "top": {"outermost_cations_to_the_electrode's_first_plane_A": 2.49, "that_plane's_buckling_A": 0.18, "outermost_non-metals'_heights_beyond_those_cations_A": {"N": [-0.7, -0.7, -0.66, -0.66, -0.64, -0.58, -0.03]}, "contacts_from_the_film_to_the_electrode": [{"pair": "Al–Si", "per_nm2": 7.2, "shortest_and_mean_A": [2.47, 2.65]}, {"pair": "N–W", "per_nm2": 1.8, "shortest_and_mean_A": [2.56, 2.56]}, {"pair": "Al–W", "per_nm2": 9.0, "shortest_and_mean_A": [2.64, 2.86]}], "Bader_charge_of_the_electrode's_nearer_half_e_per_nm2": -5.14, "outermost_non-metals'_mean_Bader_charges_e": {"N": -2.35}, "search": "PET-MAD relaxed 192 structures, and DFT tried 4. In J/m² over the chosen one they had 0.00, 0.14, 0.02, 0.03 in r²SCAN+rVV10, roughly, and 0.00, 0.08, 0.18, 0.18 on PET-MAD."}}, "r²SCAN+rVV10_structure": {"formula": "N56B8Al48W15Si30", "cell_A": [[8.015, 0.0, 0.0], [-4.021, 6.956, 0.0], [-1.333, 1.083, 31.287]], "only_these_atoms_are_printed": "those from 0.7 Å inside the outermost cations' planes to 3.7 Å outside", "atoms_x_y_z_A": "Si 2.49 1.85 -3.01; Si 3.77 4.18 -2.91; Si 2.47 6.33 -2.88; W 1.16 4.05 -2.83; W 5.01 1.90 -2.78; W -2.91 6.62 -2.78; Si -0.43 1.71 -2.63; Si -1.61 4.41 -2.42; Si 0.02 6.45 -2.34; N 6.62 1.72 -1.10; N 3.89 2.36 -0.63; N 1.12 3.48 -0.61; N -1.82 4.43 -0.58; N 1.33 0.31 -0.54; N 0.36 6.40 -0.52; N 3.42 5.62 -0.13; Al -0.62 3.12 -0.11; Al 5.13 1.10 -0.11; Al 2.13 1.99 -0.09; Al 4.44 4.05 -0.06; Al 1.65 5.13 0.01; Al -1.36 6.10 0.06; B -3.79 6.73 0.29; N -0.65 3.06 16.42; N 4.51 4.02 16.42; N 1.70 5.01 16.44; N 5.14 0.98 16.50; B 1.63 0.38 16.70; N 0.20 0.10 17.05; Al 1.10 3.31 17.06; Al 3.91 2.32 17.11; Al 0.42 6.26 17.15; Al -1.77 4.43 17.17; Al 6.84 1.42 17.17; Al 3.43 5.32 17.20; Si 1.11 2.89 19.50; Si -1.61 2.93 19.50; W -0.22 0.56 19.53; Si 5.12 0.56 19.54; Si 2.47 0.64 19.56; Si 2.38 5.21 19.58; Si -2.87 5.20 19.60; W -0.25 5.23 19.63; W 3.78 2.91 19.67"}}, "notes_on_the_results": {"doubts": ["In this stack, the bottom face reacted in the search and isn't abrupt, as the electrode took 1 of the film's N in each cell, against 7 of its cations in a plane."]}, "run_times": ["r²SCAN+rVV10 relaxation of the film's bulk crystal in VASP (28 atoms): 6,604 s on 32 vCPUs (AMD EPYC).", "r²SCAN+rVV10, PBEsol, LDA, RPBE, TASK band edges of the film's bulk crystal in VASP (28 atoms): 261 s on 32 vCPUs (Intel Xeon).", "HSE06 band edges of the film's bulk crystal in VASP (28 atoms): 4,354 s on 32 vCPUs (AMD EPYC).", "r²SCAN+rVV10 Berry phases and PBEsol optical permittivity of the film's bulk crystal in VASP (28 atoms): 1,156 s on 32 vCPUs (AMD EPYC).", "r²SCAN+rVV10 relaxation of an electrode's bulk crystal in VASP (6 atoms): 1,018 s on 16 vCPUs (AMD EPYC).", "search for an interface's structure with the learned potential PET-MAD, 2 runs (101 atoms): 469 to 644 s each on 32 vCPUs (AMD EPYC).", "first relaxation of a capacitor with the learned potential PET-MAD, 8 runs (129 to 157 atoms): 18 to 30 s each on 8 vCPUs (AMD EPYC).", "r²SCAN+rVV10 relaxation of a capacitor in VASP, with steps from PET-MAD, 9 runs (129 to 157 atoms): 1,094 to 3,120 s each on 32 vCPUs (AMD EPYC, Intel Xeon).", "r²SCAN+rVV10 single point of a capacitor in VASP, with Bader charges by critic2 (157 atoms): 647 s on 32 vCPUs (AMD EPYC).", "PBEsol, LDA, RPBE single points of a capacitor in VASP (157 atoms): 617 s on 32 vCPUs (AMD EPYC).", "PBEsol single point of a capacitor in VASP (157 atoms): 455 s on 32 vCPUs (Intel Xeon).", "r²SCAN+rVV10 single point of a capacitor with spin in VASP (157 atoms): 1,433 s on 32 vCPUs (AMD EPYC).", "TASK single point of a capacitor in VASP (157 atoms): 549 s on 32 vCPUs (AMD EPYC).", "r²SCAN+rVV10 band edges and Berry phase of a crystal that repeats the film's middle in VASP (28 atoms): 287 s on 32 vCPUs (AMD EPYC)."]}